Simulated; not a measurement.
{"material": "amorphous SiO₂/largely crystalline HfO₂ with an oxide layer of 75% Ba and 25% Rb", "family": "dipole layers between amorphous silica and largely crystalline hafnia", "design": {"dopant": "Ba", "codopant": "Rb", "share": 25}, "added_cations_1e14_per_cm2": {"Ba": 5.44, "Rb": 1.81}, "method": "Learned potentials made this structure. NEP89 quenched the two films, and PET-MAD relaxed them, and then, with every mass set to 25 u, melted the middle of the stack at 5000 K, held it at 3200 K for 4.5 ps, cooled it to 1400 K in 9 ps and then to 100 K, and relaxed it. r²SCAN at 500 eV (PAW, Γ point, dipole correction) then relaxed it for up to 12 steps, towards 0.12 eV/Å. Atoms tagged 0 stayed where the potentials put them, and those tagged 2 moved as one body. The undoped stacks' and crystalline oxides' values were calculated beforehand in the DFT code, with the same PAW files. A threshold shift is the vacuum step of a blank, which is the same stack with a layer of HfO₂, less this stack's.", "check_against_measurements": "This method missed its check: for six elements, differences between mean shifts were 0.32 V off, where 0.25 was allowed and predicting no change gives 0.44. That supports a large change's direction, and not its size. The other quantities are unchecked. No measured shift was compared for Ba. No measured shift was compared for Rb.", "limits": "There is no silicon channel, gate metal or fixed charge, and the layer was put at the interface by hand. The potentials have no explicit long-range electrostatics. PET-MAD's energies favour large dipoles more than r²SCAN's do, so it probably exaggerates differences between layers. The slab's free faces can set its gap. The melt's height is fixed by an assumed volume for each oxide, which the added thickness mostly repeats.", "note": "This is one small glass. Its step scatters from glass to glass by 0.6 to 1.2 V, depending on the layer, so only the mean of many is a prediction. A state's shares are as the DFT code divides it among the atoms, and another division would give other shares.", "zero_of_the_shifts": "The blank only adds HfO₂ to HfO₂, which should shift nothing, yet its vacuum step lies 0.26 ± 0.05 V from that of the stack with no layer, for an unknown cause. So the zero of these shifts is unsure by about that much, and those from the blank were mostly more negative than the measured ones.", "threshold_shift_of_all_cells_V": {"mean": -1.419, "standard_error": 0.091, "cells": 123, "mean_from_the_stack_with_no_layer": -1.155}, "r2SCAN": {"vacuum_step_hafnia_less_silica_eV": 0.357, "slab_gap_eV": 3.347, "highest_filled_state_shares": {"O": 0.95, "Si": 0.0, "Hf": 0.04, "Ba": 0.0, "Rb": 0.0}, "lowest_empty_state_shares": {"O": 0.69, "Si": 0.24, "Hf": 0.0, "Ba": 0.05, "Rb": 0.01}, "threshold_shift_V": -1.131, "largest_force_left_eV_per_angstrom": 0.033, "dopants": {"Ba": {"effective_coordination_number": 5.2, "oxygen_bond_angstrom": 2.639, "share_of_its_oxygens_on_Si": 0.43, "share_of_its_oxygens_on_Hf": 0.57}, "Rb": {"effective_coordination_number": 5.63, "oxygen_bond_angstrom": 2.905, "share_of_its_oxygens_on_Si": 0.56, "share_of_its_oxygens_on_Hf": 0.44}}, "Si_O_Si_bridges": 44, "oxygens_on_one_Si": 7, "O_O_bonds": 0}, "structure_from_the_learned_potentials": {"cell_angstrom": [10.5, 10.5, 30.0], "elements": "O O O O O O Si O O O O Si O Si O O O O O O Si Si O O O Si O O Si Si O O Si O O O Si Si O O O Si O Si O Si O O O O O Si Si Si O O Si Si O Si O Si O Si O O O Si O O O Si O O O Hf O O O Hf Hf Hf O O O Hf Hf O O O O O O O O O O O Hf O O Hf O Hf O Hf O O Hf Hf O O Hf O O Hf Hf Hf O O O O O Hf Hf Hf O O O O O O Hf O O O Hf Hf O O Hf Hf O O O O Ba Ba O O Rb Rb O Ba Ba Ba Ba O O", "tags": "100011010110110101000100011010111101001101001011100110001101101100100010121122221211212212122221111112212112212121122112222121111212211211122212111111111111111", "positions_angstrom": [[2.635, 4.839, 12.444], [0.661, 9.747, 8.367], [6.392, 0.08, 6.102], [7.056, 6.276, 7.992], [1.654, 0.985, 13.546], [6.745, 4.294, 9.973], [3.548, 4.322, 8.614], [7.937, 0.392, 13.78], [1.014, 5.761, 5.744], [2.088, 8.611, 10.133], [6.031, 8.955, 13.998], [2.032, 4.522, 6.043], [4.728, 8.689, 10.445], [6.154, 9.333, 10.056], [0.21, 8.219, 6.249], [8.509, 1.982, 9.624], [8.786, 9.761, 7.092], [3.51, 4.985, 10.096], [6.623, 9.384, 8.516], [3.448, 2.837, 9.261], [7.683, 5.137, 8.923], [3.298, 8.68, 11.211], [4.848, 4.446, 7.645], [6.923, 8.059, 6.167], [3.56, 4.6, 5.391], [10.199, 6.61, 9.786], [5.016, 3.643, 11.788], [0.083, 6.417, 8.156], [1.625, 10.053, 9.597], [8.781, 2.547, 8.116], [7.216, 8.386, 10.811], [3.215, 10.133, 11.998], [7.319, 1.898, 13.789], [8.224, 2.905, 14.622], [0.452, 0.403, 5.989], [2.788, 2.405, 11.625], [10.4, 6.648, 6.545], [6.131, 1.59, 6.67], [0.903, 6.053, 10.734], [8.598, 8.515, 13.003], [1.228, 3.154, 5.594], [1.733, 6.212, 12.16], [7.602, 1.926, 7.229], [0.953, 1.858, 6.555], [9.812, 8.074, 10.502], [5.069, 4.354, 6.038], [8.806, 5.792, 9.92], [6.351, 0.409, 10.521], [7.379, 2.332, 11.971], [2.431, 1.623, 7.165], [10.278, 2.245, 7.609], [2.123, 0.966, 12.037], [7.784, 1.136, 10.797], [3.51, 1.493, 8.357], [5.62, 2.829, 5.718], [5.017, 1.381, 7.823], [7.583, 9.31, 14.155], [6.578, 3.987, 11.584], [8.871, 6.285, 6.059], [3.465, 3.883, 11.4], [1.097, 0.515, 10.805], [7.275, 6.494, 6.4], [8.075, 8.939, 15.64], [8.658, 8.814, 11.388], [2.263, 4.556, 7.655], [8.531, 4.134, 7.984], [8.805, 10.449, 11.209], [10.399, 9.663, 6.922], [6.222, 5.468, 5.645], [3.064, 0.186, 9.166], [0.772, 6.348, 13.424], [7.186, 9.444, 6.981], [6.149, 6.885, 18.778], [4.138, 10.267, 24.596], [3.966, 10.05, 17.173], [9.388, 7.784, 20.517], [9.374, 2.62, 22.595], [7.634, 7.827, 24.551], [7.64, 10.27, 24.599], [5.885, 3.868, 24.179], [5.778, 2.699, 20.426], [7.637, 1.21, 23.074], [5.649, 1.68, 18.63], [8.991, 4.061, 19.068], [4.136, 2.574, 24.546], [0.841, 0.227, 19.251], [4.14, 6.454, 23.073], [9.387, 0.09, 22.785], [1.271, 7.248, 18.518], [4.134, 5.017, 24.604], [2.624, 9.554, 19.588], [2.38, 2.614, 22.594], [0.64, 5.014, 24.609], [9.382, 7.868, 22.593], [5.889, 0.091, 22.782], [7.651, 6.526, 20.973], [7.467, 5.46, 16.664], [3.66, 7.365, 18.556], [2.378, 3.061, 20.457], [7.855, 9.003, 20.206], [0.556, 3.919, 20.42], [5.89, 9.119, 24.171], [5.883, 2.618, 22.591], [4.352, 5.46, 18.984], [7.635, 5.019, 24.608], [9.476, 2.591, 20.378], [6.193, 4.269, 19.174], [0.63, 2.572, 24.549], [9.384, 3.869, 24.183], [6.094, 7.953, 20.482], [5.889, 5.338, 22.789], [4.184, 3.998, 20.604], [7.637, 6.457, 23.079], [4.157, 6.819, 20.913], [4.159, 1.439, 20.91], [2.391, 9.116, 24.172], [0.641, 6.451, 23.076], [2.461, 8.595, 17.408], [9.634, 1.264, 18.846], [2.396, 7.863, 22.587], [7.63, 2.576, 24.552], [4.144, 7.825, 24.544], [9.388, 5.342, 22.797], [2.305, 7.676, 20.297], [4.137, 1.205, 23.071], [0.438, 5.327, 18.776], [0.661, 6.589, 20.957], [0.277, 9.178, 20.352], [0.687, 1.456, 20.976], [0.646, 7.822, 24.543], [5.406, 9.583, 19.673], [2.389, 5.336, 22.786], [9.388, 9.121, 24.177], [2.374, 1.695, 18.932], [9.298, 6.734, 18.798], [0.638, 10.263, 24.602], [7.698, 5.544, 18.594], [4.116, 0.397, 19.01], [2.427, 4.78, 19.08], [2.385, 0.088, 22.783], [0.636, 1.204, 23.076], [2.386, 3.868, 24.179], [5.795, 1.882, 14.263], [5.89, 7.867, 22.587], [7.206, 4.949, 12.626], [4.439, 5.068, 17.029], [5.619, 7.394, 16.204], [8.87, 5.505, 14.375], [2.91, 7.413, 12.149], [2.82, 7.867, 15.658], [0.074, 2.033, 16.054], [0.434, 9.086, 14.465], [0.951, 9.967, 17.377], [2.326, 5.367, 15.468], [6.109, 3.254, 16.518], [7.643, 10.3, 18.14], [4.063, 10.491, 14.534], [7.609, 1.853, 20.875], [0.413, 4.776, 16.924]]}, "structure_after_r2SCAN": {"cell_angstrom": [10.5, 10.5, 30.0], "elements": "O O O O O O Si O O O O Si O Si O O O O O O Si Si O O O Si O O Si Si O O Si O O O Si Si O O O Si O Si O Si O O O O O Si Si Si O O Si Si O Si O Si O Si O O O Si O O O Si O O O Hf O O O Hf Hf Hf O O O Hf Hf O O O O O O O O O O O Hf O O Hf O Hf O Hf O O Hf Hf O O Hf O O Hf Hf Hf O O O O O Hf Hf Hf O O O O O O Hf O O O Hf Hf O O Hf Hf O O O O Ba Ba O O Rb Rb O Ba Ba Ba Ba O O", "tags": "100011010110110101000100011010111101001101001011100110001101101100100010121122221211212212122221111112212112212121122112222121111212211211122212111111111111111", "positions_angstrom": [[2.666, 4.79, 12.398], [0.661, 9.747, 8.367], [6.392, 0.08, 6.102], [7.056, 6.276, 7.992], [1.713, 0.972, 13.51], [6.734, 4.305, 9.952], [3.548, 4.322, 8.614], [8.278, 0.521, 13.552], [1.014, 5.761, 5.744], [2.13, 8.592, 10.094], [6.33, 9.159, 13.778], [2.032, 4.522, 6.043], [4.79, 8.691, 10.39], [6.222, 9.335, 10.072], [0.21, 8.219, 6.249], [8.536, 2.007, 9.606], [8.786, 9.761, 7.092], [3.564, 4.978, 10.087], [6.623, 9.384, 8.516], [3.448, 2.837, 9.261], [7.683, 5.137, 8.923], [3.364, 8.658, 11.148], [4.848, 4.446, 7.645], [6.923, 8.059, 6.167], [3.56, 4.6, 5.391], [10.228, 6.575, 9.77], [5.066, 3.608, 11.783], [0.083, 6.417, 8.156], [1.634, 10.036, 9.593], [8.781, 2.547, 8.116], [7.301, 8.383, 10.79], [3.239, 10.096, 11.938], [7.648, 2.009, 13.676], [8.635, 3.002, 14.414], [0.452, 0.403, 5.989], [2.853, 2.358, 11.594], [10.4, 6.648, 6.545], [6.131, 1.59, 6.67], [0.944, 6.01, 10.691], [8.842, 8.583, 12.898], [1.228, 3.154, 5.594], [1.848, 6.205, 12.074], [7.602, 1.926, 7.229], [0.953, 1.858, 6.555], [9.884, 8.063, 10.396], [5.069, 4.354, 6.038], [8.825, 5.774, 9.918], [6.403, 0.408, 10.549], [7.495, 2.383, 11.892], [2.431, 1.623, 7.165], [10.278, 2.245, 7.609], [2.158, 0.931, 12.009], [7.844, 1.14, 10.771], [3.51, 1.493, 8.357], [5.62, 2.829, 5.718], [5.017, 1.381, 7.823], [7.872, 9.48, 13.997], [6.625, 3.991, 11.57], [8.871, 6.285, 6.059], [3.52, 3.839, 11.374], [1.111, 0.501, 10.79], [7.275, 6.494, 6.4], [8.362, 9.17, 15.487], [8.768, 8.831, 11.294], [2.263, 4.556, 7.655], [8.531, 4.134, 7.984], [8.894, 10.443, 11.022], [10.399, 9.663, 6.922], [6.222, 5.468, 5.645], [3.064, 0.186, 9.166], [0.962, 6.478, 13.352], [7.186, 9.444, 6.981], [6.692, 7.125, 18.502], [4.735, 10.515, 24.265], [4.545, 10.258, 16.88], [9.981, 8.054, 20.189], [9.972, 2.869, 22.263], [8.232, 8.075, 24.219], [8.237, 10.518, 24.267], [6.483, 4.116, 23.847], [6.357, 2.942, 20.123], [8.234, 1.458, 22.742], [6.214, 1.935, 18.324], [9.553, 4.338, 18.822], [4.733, 2.822, 24.214], [1.425, 0.497, 18.927], [4.738, 6.703, 22.741], [9.984, 0.339, 22.453], [1.835, 7.487, 18.184], [4.732, 5.266, 24.273], [3.196, 9.808, 19.263], [2.978, 2.862, 22.262], [1.238, 5.262, 24.277], [9.98, 8.116, 22.262], [6.486, 0.34, 22.45], [8.247, 6.777, 20.635], [7.987, 5.707, 16.423], [4.22, 7.617, 18.247], [2.956, 3.302, 20.138], [8.436, 9.252, 19.874], [1.137, 4.158, 20.126], [6.487, 9.368, 23.839], [6.48, 2.866, 22.259], [4.915, 5.708, 18.742], [8.233, 5.267, 24.277], [10.058, 2.836, 20.071], [6.759, 4.52, 18.893], [1.228, 2.82, 24.218], [9.982, 4.117, 23.852], [6.685, 8.221, 20.176], [6.486, 5.587, 22.457], [4.756, 4.235, 20.317], [8.234, 6.706, 22.747], [4.746, 7.064, 20.591], [4.74, 1.677, 20.584], [2.988, 9.365, 23.84], [1.238, 6.7, 22.744], [2.995, 8.839, 17.117], [10.23, 1.541, 18.52], [2.994, 8.112, 22.255], [8.227, 2.824, 24.22], [4.742, 8.073, 24.213], [9.986, 5.59, 22.465], [2.882, 7.932, 19.976], [4.734, 1.454, 22.74], [0.986, 5.565, 18.514], [1.24, 6.836, 20.618], [0.873, 9.431, 20.014], [1.289, 1.705, 20.644], [1.243, 8.071, 24.211], [5.985, 9.841, 19.364], [2.986, 5.584, 22.454], [9.985, 9.369, 23.845], [2.966, 1.95, 18.585], [9.878, 6.999, 18.474], [1.236, 10.512, 24.27], [8.262, 5.816, 18.348], [4.686, 0.642, 18.701], [2.991, 5.041, 18.798], [2.982, 0.336, 22.451], [1.233, 1.452, 22.744], [2.984, 4.116, 23.847], [6.159, 2.002, 14.225], [6.487, 8.115, 22.255], [7.255, 4.957, 12.6], [4.953, 5.326, 16.772], [6.067, 7.64, 16.019], [9.19, 5.564, 14.188], [3.081, 7.32, 11.998], [3.302, 8.146, 15.344], [0.557, 2.254, 15.781], [0.642, 9.093, 14.504], [1.512, 10.229, 17.053], [2.83, 5.616, 15.295], [6.58, 3.527, 16.307], [8.171, 10.624, 17.866], [4.354, 10.677, 14.344], [8.192, 2.08, 20.534], [0.927, 4.979, 16.67]]}, "run_times": ["melt and quench of 2 cells with the learned potential PET-MAD, 64 runs (159 atoms): 1,761 to 6,635 s each on 4 vCPUs (AMD EPYC, Intel Xeon).", "r²SCAN relaxation, 123 runs (159 atoms): 126 to 4,817 s each on 16 vCPUs (AMD EPYC, Intel Xeon).", "HSE06 single point, 4 runs (159 atoms): 655 to 1,001 s each on 16 vCPUs (Intel Xeon)."]}